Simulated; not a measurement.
{"material": "amorphous La₈₉Mg₁₁ oxide", "family": "amorphous high-κ oxides", "design": {"base": "La", "second": "Mg", "second_percent": 11, "third": null, "third_percent": 0, "fourth": null, "fourth_percent": 0, "nitrogen": 0}, "nominal_atomic_percent": {"La": 36.4, "Mg": 4.5, "O": 59.1}, "method": "One cell of this glass, which learned potentials quenched from the melt and DFT then relaxed. One cell's values scatter about the glass's. Springs kept the hot anions from pairing. So fast a quench leaves more disorder than a real glass has, and the composition may really crystallise or unmix. VASP then calculated the cells in r²SCAN+rVV10 at one k-point, without spin. A cell counts as relaxed if no force is over 0.15 eV/Å. A learned potential proposes how the ions follow a strain or a field, and directions in which it slides are pinned. That can leave one cell's modulus a fifth too high. The moduli are Voigt's averages, an upper bound. Neighbours are counted within 1.32 times the cation's usual distance to its three nearest anions, and their means are over the cations. The mean bond length averages each kind of bond's median. The formation energy is from the elements' crystals and molecules, whose runs had their own cutoff and k-meshes, with no correction. The electrons' responses are plain r²SCAN's. The spectrum is of independent electrons on a finer mesh, with the empty bands raised by HSE06's shift. Tauc's line is fitted where α is 30,000 to 200,000 per cm, and no gap is given where it ends well below the cells' lowest transitions. The index is at 633 nm, from ε∞ in a finite field, with that spectrum's dispersion.", "check_against_measurements": {"summary": "Against measurements on dense films and bulk glasses of oxides and oxynitrides, this method's mean error, and its root-mean-square error in a change, were: density 1% low and 5% (45 cases); Young's modulus 18% low and 21% (29 cases); index 1% high and 3% (34 cases); dielectric constant κ 3% low and 37% (76 cases); Tauc gap 13% low and 23% (31 cases, and 1 with no value). Over amorphous materials of all sorts, they were 1% high and 2% for 50 bond lengths, and 1% high and 13% for 53 coordination numbers. No formation energy or thermal conductivity was compared.", "properties": {"density": {"bar": "met", "least_change_taken_as_resolved": "12%"}, "Young's modulus": {"bar": "missed, with an error in a change of 21% (23% among films), against a bar of 11% and 64% for predicting no change", "least_change_taken_as_resolved": "26%"}, "refractive index": {"bar": "missed, with an error in a change of 4.1% among films, against a bar of 3.5% and 19% for predicting no change", "least_change_taken_as_resolved": "7%"}, "dielectric constant κ": {"bar": "missed, with an error in a change of 37% (45% among films), against a bar of 15% and 90% for predicting no change", "least_change_taken_as_resolved": "57%"}, "Tauc gap": {"bar": "missed, with an error in a change of 23%, against a bar of 9% and 39% for predicting no change", "least_change_taken_as_resolved": "26%"}, "mean bond length": {"bar": "missed, with an error in a change of 2.7% among films, against a bar of 2% and 22% for predicting no change", "least_change_taken_as_resolved": "4%"}, "mean coordination number": {"bar": "missed, with an error in a change of 13% (15% among films), against a bar of 10% and 69% for predicting no change", "least_change_taken_as_resolved": "17%"}}}, "known_limit": "In the comparison with measurements, five of nine films with much La or Zr had a calculated κ of 1.6 to 1.8 times the measured one, though two of LaLuO₃ had a third too little. So a rise in κ that comes from adding either may not be real.", "atoms_in_the_cell": {"La": 36, "Mg": 4, "O": 58}, "density_g_per_cm3": 6.111, "youngs_modulus_gpa": 77.72, "mean_coordination": 6.1, "mean_bond_length_angstrom": 2.419, "formation_energy_ev_per_atom": -3.563, "bulk_modulus_gpa": 68.339, "shear_modulus_gpa": 29.654, "failures": [], "structure_from_the_learned_potential": {"cubic_cell_side_angstrom": 11.781, "positions_angstrom": {"La": [[11.243, 6.489, 7.162], [8.273, 10.097, 1.499], [9.574, 3.544, 9.191], [6.628, 0.507, 4.953], [3.997, 11.635, 7.612], [10.119, 1.135, 2.902], [3.53, 6.345, 0.581], [0.783, 6.199, 3.124], [4.053, 6.294, 8.358], [4.947, 9.144, 2.683], [6.721, 1.54, 8.512], [7.656, 6.49, 9.207], [5.693, 0.693, 1.334], [7.068, 6.573, 0.706], [4.303, 5.972, 4.073], [10.392, 4.548, 1.007], [2.377, 8.774, 5.732], [10.147, 9.964, 5.608], [8.479, 6.834, 4.068], [8.347, 10.407, 9.61], [1.46, 2.869, 8.561], [10.391, 8.027, 11.383], [5.194, 9.035, 10.427], [10.352, 3.579, 5.249], [3.826, 2.665, 5.086], [6.16, 8.786, 6.6], [2.935, 0.295, 11.303], [1.086, 0.47, 5.664], [1.097, 5.844, 10.269], [6.958, 3.627, 2.709], [6.94, 4.325, 6.596], [1.64, 9.269, 9.189], [0.549, 10.132, 1.934], [1.761, 2.781, 1.931], [11.196, 0.601, 10.864], [4.974, 3.547, 10.799]], "Mg": [[3.174, 11.597, 3.574], [2.03, 5.143, 6.172], [8.307, 1.761, 11.686], [9.924, 0.943, 7.357]], "O": [[2.203, 1.467, 3.849], [3.966, 4.794, 6.232], [5.798, 2.224, 6.393], [3.795, 2.215, 0.697], [8.716, 2.491, 7.195], [4.652, 8.186, 4.781], [8.556, 1.026, 9.898], [10.017, 2.678, 11.617], [3.585, 10.553, 9.71], [6.483, 10.911, 2.986], [2.649, 1.678, 6.898], [8.332, 0.695, 1.51], [8.304, 8.654, 5.51], [3.666, 11.042, 1.772], [1.395, 1.769, 10.626], [1.968, 6.635, 4.98], [5.487, 1.917, 3.456], [1.034, 10.488, 11.14], [10.211, 10.519, 3.062], [2.671, 4.337, 3.442], [11.21, 1.71, 8.604], [7.316, 8.099, 2.468], [9.084, 5.381, 7.51], [6.877, 3.889, 9.049], [6.711, 5.285, 4.462], [8.561, 5.334, 2.159], [10.576, 5.894, 4.718], [11.256, 3.346, 2.97], [9.638, 10.838, 7.713], [10.587, 0.805, 5.435], [6.41, 11.252, 7.267], [5.084, 8.069, 0.703], [3.008, 4.572, 9.871], [4.296, 11.537, 5.185], [6.229, 6.465, 7.33], [8.092, 8.297, 11.235], [6.928, 8.724, 8.815], [0.598, 3.849, 6.288], [5.276, 5.304, 1.744], [0.237, 0.643, 1.48], [1.624, 10.415, 4.078], [5.631, 6.236, 10.423], [8.423, 2.484, 4.11], [11.59, 4.572, 9.009], [3.964, 8.62, 7.644], [2.905, 7.369, 2.461], [1.761, 6.303, 7.779], [1.856, 10.671, 7.214], [9.372, 5.741, 10.989], [6.491, 10.798, 11.495], [1.035, 5.091, 0.859], [6.731, 2.753, 0.404], [11.756, 8.555, 6.272], [11.547, 7.701, 9.43], [11.391, 7.847, 1.695], [2.887, 7.578, 10.342], [4.611, 1.549, 9.589], [9.909, 10.355, 11.438]]}}, "structure_relaxed_by_dft": {"cubic_cell_side_angstrom": 11.787, "positions_angstrom": {"La": [[11.262, 6.478, 7.164], [8.289, 10.104, 1.529], [9.569, 3.539, 9.195], [6.637, 0.526, 4.96], [4.008, 11.662, 7.601], [10.14, 1.129, 2.906], [3.541, 6.37, 0.565], [0.78, 6.196, 3.123], [4.053, 6.291, 8.364], [4.936, 9.161, 2.676], [6.726, 1.526, 8.535], [7.658, 6.489, 9.198], [5.7, 0.697, 1.354], [7.072, 6.593, 0.717], [4.308, 5.98, 4.061], [10.393, 4.534, 0.998], [2.399, 8.785, 5.717], [10.168, 9.949, 5.621], [8.448, 6.808, 4.108], [8.37, 10.41, 9.625], [1.467, 2.893, 8.578], [10.391, 8.02, 11.394], [5.193, 9.055, 10.409], [10.349, 3.584, 5.263], [3.809, 2.669, 5.088], [6.18, 8.806, 6.605], [2.969, 0.298, 11.3], [1.065, 0.467, 5.683], [1.088, 5.873, 10.288], [6.956, 3.626, 2.696], [6.924, 4.305, 6.61], [1.63, 9.289, 9.172], [0.573, 10.136, 1.904], [1.763, 2.788, 1.932], [11.223, 0.613, 10.869], [4.98, 3.552, 10.816]], "Mg": [[3.154, 11.601, 3.579], [2.039, 5.143, 6.159], [8.312, 1.738, 11.694], [9.921, 0.937, 7.366]], "O": [[2.178, 1.465, 3.862], [3.968, 4.787, 6.24], [5.769, 2.198, 6.418], [3.807, 2.221, 0.71], [8.684, 2.459, 7.206], [4.681, 8.19, 4.778], [8.58, 1.023, 9.898], [10.023, 2.667, 11.627], [3.585, 10.572, 9.682], [6.497, 10.912, 3.006], [2.623, 1.686, 6.893], [8.339, 0.699, 1.529], [8.336, 8.641, 5.542], [3.653, 11.057, 1.773], [1.412, 1.764, 10.633], [1.967, 6.642, 4.978], [5.484, 1.922, 3.468], [1.059, 10.497, 11.142], [10.204, 10.522, 3.057], [2.673, 4.337, 3.461], [11.227, 1.72, 8.584], [7.325, 8.094, 2.489], [9.087, 5.35, 7.479], [6.867, 3.883, 9.056], [6.683, 5.244, 4.458], [8.56, 5.342, 2.156], [10.57, 5.916, 4.708], [11.265, 3.355, 2.965], [9.661, 10.832, 7.72], [10.578, 0.816, 5.441], [6.423, 11.249, 7.285], [5.088, 8.088, 0.69], [2.997, 4.596, 9.909], [4.301, 11.502, 5.174], [6.238, 6.471, 7.328], [8.09, 8.321, 11.258], [6.951, 8.73, 8.826], [0.58, 3.876, 6.299], [5.277, 5.31, 1.722], [0.249, 0.654, 1.477], [1.619, 10.398, 4.071], [5.626, 6.24, 10.414], [8.432, 2.501, 4.108], [11.592, 4.573, 9.06], [3.98, 8.623, 7.646], [2.923, 7.378, 2.46], [1.761, 6.269, 7.792], [1.869, 10.687, 7.208], [9.365, 5.74, 10.984], [6.459, 10.85, 11.462], [1.023, 5.087, 0.867], [6.739, 2.745, 0.387], [11.785, 8.556, 6.299], [11.518, 7.71, 9.423], [11.461, 7.868, 1.661], [2.878, 7.61, 10.335], [4.597, 1.571, 9.593], [9.938, 10.357, 11.462]]}}, "run_times": ["melt and quench on the learned potential PET-MAD-S 1.6 (with VASP's single points, to correct its pressure), 6 runs (98 to 100 atoms): 7,832 to 8,561 s each on 4 vCPUs (AMD EPYC).", "r²SCAN+rVV10 relaxation in VASP, 6 runs (98 to 100 atoms): 824 to 1,807 s each on 16 vCPUs (AMD EPYC, Intel Xeon).", "r²SCAN response to a field in VASP, 4 runs (98 to 100 atoms): 1,820 to 6,461 s each on 16 vCPUs (AMD EPYC, Intel Xeon).", "r²SCAN+rVV10 force constants in VASP, 4 runs (98 to 100 atoms): 1,867 to 3,604 s each on 16 vCPUs (AMD EPYC, Intel Xeon).", "r²SCAN+rVV10 elastic constants in VASP, 6 runs (98 to 100 atoms): 1,838 to 5,364 s each on 16 vCPUs (AMD EPYC, Intel Xeon).", "HSE06 levels in VASP, 4 runs (98 to 100 atoms): 475 to 645 s each on 16 vCPUs (AMD EPYC, Intel Xeon).", "r²SCAN optical spectrum in VASP, 4 runs (98 to 100 atoms): 1,437 to 2,935 s each on 16 vCPUs (AMD EPYC)."]}